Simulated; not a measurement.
{"formula": "Rh3IrZn4", "space_group": "P4/mmm", "property": "electric field gradients and quadrupole couplings", "method": {"name": "r²SCAN", "program": "dft", "known_error": "These runs use's own PAW data, which differ from the ground state's."}, "notes": ["The gradients are for atoms at rest. Vzz is the tensor's principal value of largest size. A coupling is the size of eQVzz/h, for the isotope's tabulated quadrupole moment Q (Stone, IAEA, INDC(NDS)-0833, 2021). A site's number counts its element's sites in the structure's order.", "Spin–orbit coupling is left out, which can move the gradients at and beside Ir. In our tests it moved some heavy elements' by next to nothing, and Bi's in Bi₂Se₃ by over half."], "caution": "Some of these results are doubtful; see the notes after them.", "structure": {"cell": {"a": 2.988, "c": 11.969}, "sites": [["Rh", "1a", 0, 0, 0], ["Rh", "2g", 0, 0, 0.2493], ["Ir", "1b", 0, 0, 0.5], ["Zn", "2h", 0.5, 0.5, 0.1245], ["Zn", "2h", 0.5, 0.5, 0.3734]], "relaxed_in": "r²SCAN", "starting_structure": "a calculated one from the Alexandria database"}, "values": {"sites": {"Rh1": {"Vzz_1e21_V_per_m2": null}, "Rh2": {"Vzz_1e21_V_per_m2": null}, "Ir": {"Vzz_1e21_V_per_m2": -0.09, "asymmetry": 0.0, "Vzz_axis": "along c", "isotope": "191Ir", "quadrupole_coupling_size_MHz": 1.83, "highest_NQR_line_MHz": 0.915}, "Zn1": {"Vzz_1e21_V_per_m2": 0.03}, "Zn2": {"Vzz_1e21_V_per_m2": -0.05, "asymmetry": 0.0, "isotope": "67Zn", "quadrupole_coupling_size_MHz": 0.144, "highest_NQR_line_MHz": 0.043}}}, "ground_state": {"method": "r²SCAN", "program": "dft", "energy_above_hull_meV_per_atom": 24, "magnetic_order": "none"}, "notes_on_the_results": {"notes": ["In 10²¹ V/m², Vzz comes out as −0.29 (asymmetry 0.00) at Rh1 and −0.09 (asymmetry 0.00) at Rh2. That isn't given as a value, since it changes much with the k-points.", "At Ir, a coarser mesh of k-points changes the gradient by 33%.", "By Löwdin's projections in the DFT code, Ir's d orbitals hold 8.44 electrons, and dxy + dx²−y² − (dxz + dyz)/2 − dz² is −0.04, with z along the axis of Vzz. These counts move charge from anions to cations, so they compare only between sites with like neighbours, and to about 0.03 electron. A positive imbalance makes Vzz more positive, but uneven p orbitals, which aren't counted, often outweigh it.", "The gradient at Ir is less sure than the known error says.", "At Zn1 and Zn2, a coarser mesh of k-points may change the gradient by up to a quarter, or by 0.04 × 10²¹ V/m² where it is small.", "At Zn1 the asymmetry comes out as 0.00, and 67Zn's coupling and highest NQR line as 0.092 and 0.027 MHz. Only Vzz is given as a value, and it shows only that the gradient is near zero, since in a metal so small a one may be mostly the k-mesh's noise."]}, "run_times": {"this_property": ["r²SCAN single point with electric field gradients (8 atoms, 3,610 k-points): 80 s on 4 vCPUs (Intel Xeon).", "r²SCAN single point with electric field gradients on a coarser k-mesh as a check (8 atoms, 1,734 k-points): 23 s on 4 vCPUs (Intel Xeon).", "r²SCAN single point (8 atoms, 864 k-points): 27 s on 4 vCPUs (AMD EPYC).", "Together these used 8.7 vCPU-minutes."]}}